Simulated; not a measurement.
{"formula": "LiPd6Be5", "space_group": "Immm", "property": "electric field gradients and quadrupole couplings", "method": {"name": "r²SCAN", "program": "our DFT code", "known_error": "In our tests on 74 crystals, 83 quadrupole couplings of various elements lay typically 10% from the measured ones, and within 25% four times in five, though small ones can be far off."}, "notes": ["The gradients are for atoms at rest. Vzz is the tensor's principal value of largest size. A coupling is the size of eQVzz/h, for the isotope's tabulated quadrupole moment Q (Stone, IAEA, INDC(NDS)-0833, 2021). A site's number counts its element's sites in the structure's order."], "caution": "Some of these results are doubtful; see the notes after them.", "structure": {"cell": {"a": 3.996, "b": 5.641, "c": 11.975}, "sites": [["Li", "2a", 0, 0, 0], ["Pd", "4h", 0, 0.2438, 0.5], ["Pd", "8l", 0, 0.2531, 0.1692], ["Be", "2d", 0.5, 0, 0.5], ["Be", "4i", 0, 0, 0.3332], ["Be", "4j", 0.5, 0, 0.1645]], "relaxed_in": "r²SCAN", "starting_structure": "a calculated one from the Alexandria database"}, "values": {"sites": {"Li": {"Vzz_1e21_V_per_m2": -0.01}, "Pd1": {"Vzz_1e21_V_per_m2": 1.21, "asymmetry": 0.23, "isotope": "105Pd", "quadrupole_coupling_size_MHz": 19.4, "highest_NQR_line_MHz": 5.75}, "Pd2": {"Vzz_1e21_V_per_m2": null}, "Be1": {"Vzz_1e21_V_per_m2": -0.06, "asymmetry": 0.48, "isotope": "9Be", "quadrupole_coupling_size_MHz": 0.08, "highest_NQR_line_MHz": 0.042}, "Be2": {"Vzz_1e21_V_per_m2": -0.01}, "Be3": {"Vzz_1e21_V_per_m2": 0.04}}}, "ground_state": {"method": "r²SCAN", "program": "our DFT code", "energy_above_hull_meV_per_atom": 0, "magnetic_order": "none"}, "notes_on_the_results": {"notes": ["In 10²¹ V/m², Vzz comes out as +0.85 (asymmetry 0.11) at Pd2. That isn't given as a value, since it changes much with the k-points.", "The gradient at Pd1 is what is left of large parts that cancel. In our repeats of gradients over 0.3 × 10²¹ V/m² that passed our other checks, our DFT code's and VASP's sizes differed by over a quarter at 3 of 36 sites of Pd and 12 of 55 of Pt.", "At Pd1, Be1, Be2 and Be3, a coarser mesh of k-points may change the gradient by up to a quarter, or by 0.04 × 10²¹ V/m² where it is small.", "At Li the asymmetry comes out as 0.75, with Vzz along a, and 7Li's coupling and highest NQR line as 0.009 and 0.0049 MHz. Only Vzz is given as a value, and it shows only that the gradient is near zero, since in a metal so small a one may be mostly the k-mesh's noise.", "At Be2 the asymmetry comes out as 0.84, and 9Be's coupling and highest NQR line as 0.011 and 0.006 MHz. Only Vzz is given as a value, and it shows only that the gradient is near zero, since in a metal so small a one may be mostly the k-mesh's noise.", "At Be3 the asymmetry comes out as 0.26, and 9Be's coupling and highest NQR line as 0.048 and 0.024 MHz. Only Vzz is given as a value, and it shows only that the gradient is near zero, since in a metal so small a one may be mostly the k-mesh's noise.", "Where the asymmetry is near 1, Vzz's sign and axis say little."]}, "run_times": {"this_property": ["Our DFT code, r²SCAN single point with electric field gradients (12 atoms, 1,536 k-points): 7 s on 16 vCPUs (AMD EPYC).", "Our DFT code, r²SCAN single point with electric field gradients (12 atoms, 648 k-points): 10 s on 4 vCPUs (AMD EPYC).", "Together these used 2.5 vCPU-minutes."]}}